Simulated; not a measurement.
{"formula": "Mn2HfTe4", "space_group": "C2/m", "property": "altermagnetism and spin splitting", "method": {"name": "r²SCAN+rVV10", "program": "dft", "known_error": "Its classing of a given order agreed with a second analysis for all 137 antiferromagnets in our tests, so it is as sure as the calculated order and structure."}, "notes": ["In the calculated order, spins are opposed in all of the Mn–Mn pairs at 3.56 Å and in none at 4.04 Å. The real crystal's pattern can be another.", "The values leave out spin–orbit coupling.", "The remaining notes are on the crystal's structure and ground state.", "r²SCAN+rVV10 can choose the wrong magnetic order, or give one to a crystal that really has none."], "caution": "The crystal's structure or ground state is in some doubt; see the notes after the results.", "structure": {"cell": {"a": 14.622, "b": 4.045, "c": 7.173, "beta": 117.59}, "sites": [["Mn", "4i", 0.2598, 0, 0.3059], ["Hf", "2a", 0, 0, 0], ["Te", "4i", 0.1124, 0, 0.4475], ["Te", "4i", 0.3654, 0, 0.0301]], "relaxed_in": "r²SCAN+rVV10", "starting_structure": "a calculated one from the Alexandria database"}, "values": {"is_altermagnet": false, "largest_spin_moment_within_a_sphere_μB": 4.29}, "ground_state": {"method": "r²SCAN+rVV10", "program": "dft", "energy_above_hull_meV_per_atom": 57, "magnetic_order": "antiferromagnetic"}, "notes_on_the_results": {"notes": ["It isn't an altermagnet, since an inversion takes one spin's atoms to the other's, which makes the two spins' bands the same at every k-point. None of the orders that were searched is one.", "The remaining notes are on the crystal's structure and ground state.", "Calculated moments can open a gap as narrow as this crystal's in one that is really a metal, as r²SCAN's do in TaSe₂, though a real gap may also be wider."]}}